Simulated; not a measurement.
{"formula": "V2FeRu", "space_group": "P4/mmm", "property": "magnetic ground state among collinear orders", "method": {"name": "r²SCAN", "program": "dft", "known_error": "On metals of V to Ni other than oxides and halides in our tests, it told rightly whether a magnet has a net moment or is an antiferromagnet in 82 of 96, made strong magnets' net moments 14% too large on average, and gave moments to 13 of 22 that have no magnetic order. Its competing phases and elements may have used any of our builds. Put on one zero, their energies agreed within 0.13 meV per atom in nine of ten, but about one magnetic run in fifty ended in another state."}, "notes": ["The moments are spins alone, and a site's is that within a sphere whose radius is about 0.4 of its atom's shortest bond.", "The polarisation is averaged over about 0.1 eV.", "Moments that are too large can reverse the polarisation's sign, as they do in iron.", "r²SCAN puts the magnetic metals Cr, Fe and Co too low in energy beside many of their compounds, so one that has been made can seem unstable, most of all where that element is among its competing phases.", "In our tests r²SCAN made most magnetic metals' net moments too large, a few by over half. A weak moment can be several times too large, and even a large one may not be real."], "caution": "Some of these results are doubtful; see the notes after them.", "values": {"magnetic_order": "ferrimagnetic", "kind_of_order_is_decided_in_this_method": true, "net_moment_μB_per_formula_unit": 1.2, "magnetisation_T": 0.27, "site_moments_μB": {"V": -0.45, "Fe": 2.25, "Ru": 0.13}, "spin_polarisation_at_fermi_level_percent": 12, "list_of_orders": [{"order": "parallel spins on Fe with V opposed", "energy_meV_per_magnetic_atom": 0}, {"order": "spins opposed in 1/4 of the Fe–Fe pairs at 2.95 Å and 2/3 at 5.90 Å", "energy_meV_per_magnetic_atom": 13.9}, {"order": "spins opposed in none of the Fe–Fe pairs at 2.95 Å and 1/3 at 5.90 Å", "energy_meV_per_magnetic_atom": 27}, {"order": "spins opposed in half of the Fe–Fe pairs at 2.95 Å and none at 5.90 Å", "energy_meV_per_magnetic_atom": 32}, {"order": "spins opposed in all of the Fe–Fe pairs at 2.95 Å and 1/3 at 5.90 Å", "energy_meV_per_magnetic_atom": 70}]}, "structure": {"cell": {"a": 2.949, "c": 5.888}, "sites": [["V", "2g", 0, 0, 0.2404], ["Fe", "1c", 0.5, 0.5, 0], ["Ru", "1d", 0.5, 0.5, 0.5]], "relaxed_in": "r²SCAN", "starting_structure": "a calculated one from the Alexandria database"}, "ground_state": {"method": "r²SCAN", "program": "dft", "energy_above_hull_meV_per_atom": 96}, "notes_on_the_results": {"notes": ["By their coarse meshes of k-points, the list's energies can be several meV off.", "This is the lowest state found from 20 collinear starts. The list's distances and energies, per Fe, are from rougher runs with fewer k-points, on the structure relaxed from parallel spins. With the two compared states relaxed and with the full k-points, the best other state whose large spins aren't parallel lies 12.9 meV per Fe higher. The list leaves out further states, from +39 up.", "By our own fit to the orders' energies, the couplings compete. So a non-collinear order, which this search leaves out, may be lower."]}}